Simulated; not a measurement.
{"material": "amorphous In₅₀Mg₃₀W₂₀ oxide", "nominal_atomic_percent": {"In": 18.87, "Mg": 11.32, "O": 62.26, "W": 7.55}, "how_its_cells_were_made": "The learned potential PET-MAD-S 1.6 cooled 6 melts of about 100 atoms (starting temperature 2900 to 4400 K) at 64 to 96 K/ps, with its pressure corrected to DFT's, to 45% of their starting temperature, and then to 300 K in a few ps. VASP, in r²SCAN+rVV10 without spin, then relaxed each glass's atoms and volume at 0 K. Springs kept the hot anions from pairing. So fast a quench leaves more disorder than a real glass has, and the composition may really crystallise or unmix.", "cell": "Number 4 of 5. One cell's values scatter about the glass's.", "atoms_in_the_cell": {"In": 18, "Mg": 11, "O": 62, "W": 8}, "structure": {"method": "A learned potential's quench, last relaxed in r²SCAN+rVV10 by our DFT code.", "cubic_cell_side_angstrom": 10.995, "positions_angstrom": {"In": [[2.14, 9.0, 3.27], [2.2, 0.26, 5.67], [5.69, 10.44, 10.28], [8.01, 10.08, 1.5], [5.67, 5.3, 7.12], [8.84, 4.29, 9.06], [6.26, 2.54, 8.76], [3.08, 8.36, 9.66], [5.26, 2.43, 5.23], [1.24, 0.19, 8.62], [10.58, 9.4, 5.84], [3.75, 4.72, 10.44], [5.4, 10.79, 7.2], [5.13, 8.08, 1.72], [2.06, 6.14, 1.76], [5.37, 10.6, 3.86], [2.82, 10.86, 0.77], [5.24, 1.98, 1.34]], "Mg": [[8.5, 2.16, 0.74], [10.64, 0.25, 2.82], [8.09, 7.91, 3.72], [10.84, 10.79, 10.98], [8.44, 4.43, 5.86], [8.72, 10.63, 8.39], [3.25, 3.22, 7.6], [6.93, 7.17, 10.2], [3.91, 5.46, 4.32], [10.75, 8.41, 1.74], [0.22, 2.74, 7.23]], "O": [[6.79, 0.49, 5.55], [4.24, 0.2, 5.49], [0.35, 7.47, 8.84], [2.99, 6.58, 10.89], [0.92, 7.43, 2.88], [4.54, 6.82, 5.89], [5.96, 6.31, 0.69], [8.67, 8.54, 8.25], [6.42, 8.97, 6.41], [1.16, 4.33, 6.66], [9.21, 10.98, 6.47], [7.35, 6.21, 5.92], [3.73, 10.12, 2.64], [6.88, 0.33, 8.67], [7.59, 6.26, 2.75], [2.93, 8.94, 5.27], [9.06, 0.95, 3.84], [10.2, 5.2, 4.71], [5.44, 1.61, 3.35], [2.49, 4.53, 3.2], [8.72, 6.23, 9.95], [2.51, 2.13, 4.59], [6.8, 0.69, 0.85], [8.91, 8.17, 5.56], [1.86, 1.67, 7.3], [2.24, 3.67, 9.4], [0.72, 10.43, 4.36], [2.84, 7.17, 7.97], [5.02, 3.98, 0.91], [9.78, 5.55, 7.29], [7.36, 2.92, 5.1], [0.96, 10.11, 1.66], [9.52, 0.53, 1.18], [6.51, 9.09, 3.03], [0.37, 2.24, 2.83], [9.58, 2.63, 6.23], [1.7, 4.15, 0.88], [4.81, 4.25, 8.74], [4.49, 9.63, 8.63], [0.61, 7.51, 6.18], [3.71, 7.07, 2.86], [10.75, 3.47, 8.96], [9.85, 8.99, 10.89], [2.18, 6.04, 5.23], [0.04, 6.7, 0.45], [10.17, 3.38, 0.39], [7.53, 3.6, 1.82], [3.01, 1.82, 1.88], [4.31, 1.01, 10.7], [1.76, 9.91, 10.12], [6.92, 8.9, 0.11], [4.32, 4.15, 5.93], [6.53, 6.92, 8.28], [5.5, 4.69, 3.47], [1.22, 9.94, 7.01], [9.31, 9.1, 2.79], [7.7, 2.95, 10.11], [1.16, 1.46, 10.78], [4.89, 1.9, 7.37], [4.17, 9.16, 0.26], [10.28, 0.33, 9.17], [7.37, 4.02, 7.58]], "W": [[0.75, 3.19, 10.58], [7.6, 7.78, 6.93], [2.02, 2.79, 3.01], [8.44, 1.37, 5.41], [2.86, 7.41, 6.2], [6.49, 5.02, 2.03], [0.15, 5.7, 6.1], [10.16, 7.4, 10.08]]}}, "density": {"method": "The volume that VASP's r²SCAN+rVV10 gave after the learned potential's quench.", "known_error": "It was 4% from the measured density (root mean square) in 45 oxide glasses and dense films.", "g_per_cm3": 5.99}, "thermal_conductivity": {"method": "Calculated by the harmonic theory of Allen and Feldman, in r²SCAN+rVV10 without spin, by our plane-wave PAW DFT code. That relaxed the cell's atoms again at its volume, to 0.003 eV/Å, and found its force constants by perturbation theory, at 500 eV and Γ. They were interpolated to 4×4×4 wavevectors, with the long-ranged forces of the Born charges. A mode's diffusivity sums its couplings to the others by the heat flux, and we gave that sum's delta function a Gaussian's standard deviation of 1.1 meV, which is four spacings of the lower half of the modes. The modes have Bose–Einstein statistics, and the structure is frozen at every temperature. Anharmonicity, the long free paths of sound waves, any electrons' heat and a film's interfaces are left out.", "known_error": "It usually reads low, and it failed its check on films. For about 55 bulk oxide glasses at room temperature, it gave a median 0.8 of the measured value, and 0.65 to 1.1 for eight in ten. About a quarter of those were measured as diffusivities, which we multiplied by our own heat capacities. For 19 oxide and nitride films the median was 0.8 too, but that range was 0.5 to 1.6, and it predicted the changes between one laboratory's films no better than assuming none. In–Zn and In–Ga–Zn oxides read 0.45 to 0.75, and no oxide of Hf or Zr could be checked. Other temperatures are nearly unchecked, and the cold values can be much lower still, as Si₃N₄'s was at 100 K.", "at_300_k_w_per_m_k": 0.633, "along_x_y_and_z_at_300_k_w_per_m_k": [0.605, 0.683, 0.611], "by_temperature_w_per_m_k": {"100 K": 0.357, "150 K": 0.468, "200 K": 0.544, "250 K": 0.596, "300 K": 0.633, "400 K": 0.679, "500 K": 0.704, "600 K": 0.719}}, "dielectric_response": {"method": "Perturbation theory in r²SCAN+rVV10 by our DFT code, on a shifted 2×2×2 mesh, with the ions' part from the harmonic modes at Γ. One soft mode can dominate that part in a cell.", "known_error": "These weren't themselves checked against measurements. In 356 oxide cells both constants were a median 2% above those of a method in VASP, whose static constant erred by about 25% against measured oxides. That one was 1.6 to 1.8 times too high for five of nine films with much La or Zr, and only 0.4 to 0.6 of the four highest measured constants, those of Nb₂O₅, SrTa₂O₆, LaLuO₃ and a bismuth borate.", "electronic_dielectric_constant": 3.78, "static_dielectric_constant": 13.5, "mean_born_charges_e": {"In": 3.23, "Mg": 2.2, "O": -1.95, "W": 4.81}}, "notes_on_the_results": {"remarks": ["One melt gave no relaxation. The relaxation stalled."]}, "run_times": ["r²SCAN+rVV10 relaxation, perturbation theory with a field and Allen–Feldman sums in our DFT code (99 atoms): 608 s on 16 vCPUs (AMD EPYC)."]}